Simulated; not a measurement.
{"formula": "Mg6Ir", "space_group": "Cmcm", "property": "surface energy and work function", "of": {"face": "(0 0 1)", "termination": "half a plane of Mg, with Mg at 0.79 Å beneath it as cut"}, "method": {"name": "r²SCAN on a slab", "program": "dft", "known_error": "In our r²SCAN tests, work functions were 0.2 eV too low on average and up to 0.7 (37 faces of 16 crystals), and five elements' mean surface energies within 21% of measurement; compounds' are untested."}, "notes": ["The surface stress is rough: in our test on one face of a metal, it went from 0.8 to 1.9 N/m with the mesh and the thickness.", "The cut leaves half of one plane on each side, and a face that ends in a whole plane can have very different values.", "The cut breaks 45.2 Mg–Mg (2.88 to 3.46 Å) and 6.5 Mg–Ir (2.71 Å) bonds per nm², for the two new faces together.", "The slab is bare and stoichiometric. A learned potential (PET-OMat) chose its cut and starting positions, from which r²SCAN relaxed it. A reconstruction may have been missed, and no other thickness was tried.", "The values leave out spin–orbit coupling."], "structure": {"cell": {"a": 8.399, "b": 7.372, "c": 9.133}, "sites": [["Mg", "8e", 0.1717, 0, 0], ["Mg", "8f", 0, 0.3333, 0.0862], ["Mg", "8g", 0.1852, 0.7131, 0.25], ["Ir", "4c", 0, 0.0318, 0.25]], "relaxed_in": "r²SCAN", "starting_structure": "a calculated one from the Alexandria database", "slab": {"atoms": 28, "thickness_A": 18.3, "surface_cell": {"a": 5.59, "b": 5.59, "gamma": 97.5}}}, "values": {"surface_energy_J_per_m2": 1.02, "work_function_eV": 3.23, "tensile_surface_stress_averaged_over_directions_N_per_m": 1.4, "outer_atoms_move_out_from_slab_middle_A": {"Mg": -0.08}}, "ground_state": {"method": "r²SCAN", "program": "dft", "energy_above_hull_meV_per_atom": 42, "magnetic_order": "none"}, "notes_on_the_results": {"notes": ["Another cut of this face gives 1.04 J/m², as the mean of its two sides."]}, "run_times": {"this_property": ["The learned potential PET-OMat, first guess at the structure, which DFT may not use (14 atoms): 14 s on 4 vCPUs (AMD EPYC).", "The learned potential PET-OMat, screening and relaxations of candidate slabs, 4 runs (at most 112 atoms): from 47 s (1 face) to 4.7 min (12 faces) on 16 vCPUs (AMD EPYC), summing to 7.5 min.", "r²SCAN relaxation in a fixed cell, 2 runs (28 atoms, 28 k-points, cell with vacuum): 4 s (4 steps) and 4 s (5 steps) on one H100 GPU.", "r²SCAN relaxation in a fixed cell, 3 runs (cell with vacuum, 4 steps): from 17 s (28 atoms, 49 k-points) to 2.3 min (42 atoms, 28 k-points) on 16 vCPUs, summing to 3.0 min.", "r²SCAN single point, 5 runs: from 9 s (14 atoms, 800 k-points) to 54 s (28 atoms, 60 k-points, cell with vacuum) on 16 vCPUs, summing to 2.4 min.", "r²SCAN single point, 2 runs (14 atoms): 2.8 min (840 k-points) and 2.8 min (720 k-points) on 4 vCPUs (Intel Xeon).", "r²SCAN single point (42 atoms, 60 k-points, cell with vacuum): 5 s on one H100 GPU.", "Together these used 3.8 vCPU-hours and 12 s of an H100.", "These runs were for 5 cuts of its faces together."]}}